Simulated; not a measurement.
{"formula": "PbFeP2O7", "space_group": "P2_1/c", "property": "effective masses", "method": {"name": "r²SCAN+U without spin–orbit coupling or phonons, as the bare bands' conductivity masses, averaged over each edge's carriers at 300 K", "program": "The DFT code and BoltzTraP2 26.3.1"}, "notes": ["A carrier's mass is the harmonic mean over directions.", "The distance to the next band is the least at one k-point, among the states within 0.1 eV of the edge.", "Spin–orbit coupling on its heavy atoms can change the masses markedly.", "The moments are held in their order, which a real crystal may have lost at 300 K. Another order, even of nearly the same energy, can halve or double a heavy mass.", "Values are capped at 50 mₑ. A heavier mass is only rough, and the interpolation's noise can make it far too light.", "These masses can depend strongly on the U, and with the same U two codes differed by a quarter in one of our tests. Real carriers in such a crystal may hop as small polarons, which are left out.", "The remaining notes are on the crystal's structure and ground state.", "In our tests on oxides, the gap in r²SCAN with a U missed measured ones by 0.5 eV on average, and was about as often too wide as too narrow.", "With spin–orbit coupling a gap in r²SCAN+U is usually too narrow, so it needn't be nearer the real one than the gap without.", "r²SCAN+U can choose the wrong magnetic order, or give one to a crystal that really has none."], "caution": "Some of these results are doubtful; see the notes after them.", "structure": {"cell": {"a": 5.405, "b": 8.323, "c": 13.858, "beta": 112.07}, "sites": [["Pb", "4e", 0.0654, 0.1745, 0.2788], ["Fe", "4e", 0.4272, 0.1488, 0.6059], ["P", "4e", 0.2013, 0.6997, 0.0176], ["P", "4e", 0.413, 0.5384, 0.6629], ["O", "4e", 0.0688, 0.1708, 0.4747], ["O", "4e", 0.2015, 0.6855, 0.908], ["O", "4e", 0.2809, 0.6157, 0.5489], ["O", "4e", 0.2875, 0.0637, 0.7997], ["O", "4e", 0.2908, 0.621, 0.7331], ["O", "4e", 0.3335, 0.1376, 0.1509], ["O", "4e", 0.4203, 0.5968, 0.0963]], "relaxed_in": "r²SCAN+U (U = 2.5 eV on Fe)", "starting_structure": "a calculated one from the Materials Project"}, "values": {"electron_mass_mₑ": "over 50", "electron_masses_by_direction_mₑ": {"at 9° from c": "over 50", "at 9° from the normal to the bc plane": "over 50", "along b": "over 50"}, "electron_density_of_states_mass_mₑ": 14, "effective_density_of_conduction_states_at_300_K_per_cm3": 1.4e+21, "conduction_bottom_at": "Γ", "distance_to_the_next_conduction_band_of_its_spin_eV": 0.0, "hole_mass_mₑ": "over 50", "hole_masses_by_direction_mₑ": {"along a": 46, "normal to the ab plane": "over 50", "along b": "over 50"}, "hole_density_of_states_mass_mₑ": 27, "effective_density_of_valence_states_at_300_K_per_cm3": 3.5e+21, "valence_top_at": "Γ", "distance_to_the_next_valence_band_of_its_spin_eV": 0.0}, "ground_state": {"method": "r²SCAN+U", "program": "dft", "energy_above_hull_meV_per_atom": 0, "magnetic_order": "antiferromagnetic"}, "notes_on_the_results": {"notes": ["Electrons, whose edge lies at Γ: 59 mₑ at 9° from c, 85 at 9° from the normal to the bc plane and 160 along b, with a harmonic mean of 85. Their density-of-states mass, with all bands and valleys, is 14.5 mₑ. At the edge's own wavevector, the next band of its spin lies 0.07 eV higher. Among the states within 0.1 eV of the edge, that vertical distance falls to zero.", "Holes, whose edge lies at Γ: 45.6 mₑ along a, 2500 normal to the ab plane and 16000 along b, with a harmonic mean of 130. Their density-of-states mass, with all bands and valleys, is 26.7 mₑ. At the edge's own wavevector, the next band of its spin lies 0.01 eV lower. Among the states within 0.1 eV of the edge, that vertical distance falls to zero.", "A check of the slopes at some points suggests that the interpolation makes the electrons about 14% too heavy.", "The remaining notes are on the crystal's structure and ground state.", "The ground state's band edges weren't searched for again with spin–orbit coupling, so its gap with that may be too wide."], "on_the_method": {"known_error": "We have no test on magnets or on bands as narrow as its electrons' and holes', whose masses depend strongly on the functional and the U, and whose real carriers often hop as small polarons."}}, "run_times": {"this_property": ["r²SCAN+U single point with band energies, 4 runs (44 atoms, 72 k-points, spin-polarised): from 97 s (bands at 33 k-points) to 11 min (bands at 320 k-points) on 16 vCPUs (AMD EPYC), summing to 25 min.", "BoltzTraP2, band interpolation and Boltzmann transport (44 atoms, 14 bands, 38 irreducible k-points): 4 s on 4 vCPUs (AMD EPYC).", "Together these used 6.6 vCPU-hours."]}}